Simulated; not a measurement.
{"formula": "YMg2Ni", "space_group": "Cmcm", "property": "Bader charges", "method": {"name": "r²SCAN, with Bader's analysis of the density", "program": "our DFT code", "known_error": "In our tests on over 100 crystals, our DFT code's and VASP's mean charges of an element differed by 0.01 e in the median, and by about 0.3 e at most, in perchlorates, where our DFT code's match a calculation with all the electrons."}, "notes": ["A Bader charge is not an oxidation state: in a salt it's usually smaller, and in an alloy it also counts how the atoms share the space.", "Our own script averages the atoms' charges, and gives any maximum of the density on a bond between two like atoms of a non-metal or metalloid to those atoms.", "Electrons between the atoms, as in an electride, count as an atom's unless the density has a maximum there."], "values": {"mean_charges_e": {"Y": 1.36, "Mg": 1.02, "Ni": -3.32}, "mean_basin_volumes_Å3": {"Y": 19.4, "Mg": 11.5, "Ni": 39.5}, "electrons_outside_the_atoms_per_formula_unit": 0.08}, "structure": {"cell": {"a": 4.048, "b": 9.921, "c": 8.233}, "sites": [["Y", "4c", 0, 0.0607, 0.25], ["Mg", "8f", 0, 0.3477, 0.056], ["Ni", "4c", 0, 0.764, 0.25]], "relaxed_in": "r²SCAN", "starting_structure": "a calculated one from the Open Quantum Materials Database"}, "ground_state": {"method": "r²SCAN", "program": "our DFT code", "energy_above_hull_meV_per_atom": 8, "magnetic_order": "none"}, "notes_on_the_results": {"notes": ["The density has maxima away from the nuclei, whose 0.08 electrons per formula unit belong to no atom."]}, "run_times": {"this_property": ["Our DFT code, r²SCAN single point with Bader charges (8 atoms, 576 k-points): 32 s on 4 vCPUs (AMD EPYC)."]}}